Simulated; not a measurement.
{"formula": "CsBe2InF8", "space_group": "C2/m", "property": "relaxed structure and formation energy", "method": {"name": "r²SCAN", "program": "dft", "known_error": "On oxides and halides in our tests, it missed measured formation enthalpies by 0.07 eV per atom and volumes by 1% on average. Its competing phases and elements may have used any of our builds. Put on one zero, their energies agreed within 0.13 meV per atom in nine of ten, but about one magnetic run in fifty ended in another state."}, "notes": ["A learned potential took the relaxation's first steps, and DFT finished it. No distortion of lower symmetry was looked for, except any that an order of spins or orbitals brings, so the crystal may be unstable against one.", "The hull is built from a list of measured and predicted phases of these elements, in the same method. Most of those were relaxed by a learned potential and then loosely by DFT, which in a few left the potential's cell as it was.", "A label such as F1 counts that element's sites, in the structure's order.", "The formation energy is relative to bcc Cs, hcp Be, tetragonal In and F₂ molecules.", "Our list of phases has no other structure of this formula, so none was compared.", "The gap of a halide in r²SCAN is typically 25 to 35% too narrow, by our tests."], "values": {"formation_energy_eV_per_atom": -3.222, "energy_above_hull_meV_per_atom": 15, "cohesive_energy_eV_per_atom": 4.7, "band_gap_eV": 6.09, "gap_is_direct": false, "least_direct_gap_eV": 6.15, "density_g_per_cm3": 3.57, "volume_Å3_per_atom": 16.21, "magnetic_order": "none", "dimensions_of_bonding": 3, "is_polar": false, "nearest_neighbours_Å": {"Be–F": 1.48, "In–F": 2.07, "Cs–F": 3.08}, "neighbours": {"Cs": "10 F (2 at 3.08, 4 at 3.17 and 4 at 3.29 Å)", "Be": "4 F (1 at 1.48, 1 at 1.57 and 2 at 1.58 Å) [BeF₄ tetrahedron, angles 105 to 116°]", "In": "6 F (2 at 2.07 and 4 at 2.08 Å) [InF₆ octahedron, angles 87 to 93°]", "F1": "1 Be at 1.57 Å and 1 In at 2.07 Å", "F2": "1 Be at 1.48 Å and 3 Cs (1 at 3.08 and 2 at 3.29 Å)", "F3": "1 Be at 1.58 Å, 1 In at 2.08 Å and 1 Cs at 3.17 Å"}, "shortest_distances_of_other_pairs_Å": {"Be–In": 3.4, "Cs–Be": 3.83}, "lowest_mixture_of_other_formulas": [{"formula": "CsBe2F5", "space_group": "P4_132", "share_of_atoms": 0.444, "formation_energy_eV_per_atom": -3.444, "structure_is_from": "the Materials Project"}, {"formula": "CsIn3F10", "space_group": "Pmma", "share_of_atoms": 0.389, "formation_energy_eV_per_atom": -2.885, "structure_is_by_analogy": true}, {"formula": "BeF2", "space_group": "P3_121", "share_of_atoms": 0.167, "formation_energy_eV_per_atom": -3.503, "structure_is_from": "the Materials Project"}], "energy_above_that_mixture_meV_per_atom": 15}, "structure": {"cell": {"a": 8.366, "b": 5.4, "c": 8.661, "beta": 96.04}, "sites": [["Cs", "2a", 0, 0, 0], ["Be", "4i", 0.3784, 0, 0.6964], ["In", "2c", 0, 0, 0.5], ["F", "4i", 0.2466, 0, 0.553], ["F", "4i", 0.3195, 0, 0.8518], ["F", "8j", 0.0144, 0.2646, 0.3274]], "relaxed_in": "r²SCAN", "before_relaxation": {"source": "a calculated one from the Alexandria database", "space_group": "C2/m", "cell": {"a": 8.478, "b": 5.473, "c": 8.723, "beta": 96.82}, "sites": [["Cs", "2a", 0, 0, 0], ["Be", "4i", 0.3801, 0, 0.699], ["In", "2c", 0, 0, 0.5], ["F", "4i", 0.2463, 0, 0.5557], ["F", "4i", 0.325, 0, 0.8555], ["F", "8j", 0.0137, 0.2649, 0.3259]]}}, "notes_on_the_results": {"notes": ["Through its 4 F, Be shares corners with 3 In. Through its 6 F, In shares corners with 6 Be. That count leaves out Cs.", "No moments survive from a start with parallel spins.", "The band gap is indirect, from a point near k = (0, 0.56, 0) to Γ. The least direct gap lies at Γ. Here k is in the reciprocal axes of the conventional cell."]}, "run_times": {"relaxation_and_ground_state": ["The learned potential PET-MAD, first guess at the structure, which DFT may not use (12 atoms): 15 s on 4 vCPUs (Intel Xeon).", "r²SCAN single point, 2 runs (12 atoms): 7 s (50 k-points, spin-polarised) and 18 s (243 k-points) on 4 vCPUs.", "r²SCAN relaxation (12 atoms, 50 k-points, 5 steps): 11 s on 4 vCPUs (AMD EPYC).", "r²SCAN single point with band energies (12 atoms, 50 k-points, bands at 103 k-points): 7 s on 16 vCPUs (AMD EPYC).", "r²SCAN single point with band energies (12 atoms, 50 k-points, bands at 34 k-points): 10 s on 4 vCPUs (Intel Xeon).", "Together these used 5.9 vCPU-minutes."]}}